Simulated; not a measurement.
{"formula": "ZrGa3", "space_group": "I4/mmm", "property": "optical response and colour of a metal", "method": {"name": "r²SCAN", "program": "dft", "known_error": "In our tests on 21 metals, its reflectance near 633 nm missed the measured one by 4 percentage points in the median, but by 19 to 28 in copper, TiN and AuAl₂, and in an earlier test by 38 in VN."}, "notes": ["The spectrum is that of independent particles, without local fields or spin–orbit coupling. The free electrons' damping isn't calculated, but taken as 0.1 eV. The transitions between bands are smeared by 0.1 eV, and their lifetimes, which would smooth peaks and dips, are left out.", "A reflectance is a flat surface's at normal incidence, and the colour is that of its mirror reflection in daylight. They and ε are means over polarisations. The film is free-standing and has that mean ε, and the sunlight is AM1.5G. The sphere is far smaller than the wavelength, and a value for a range is a mean over photon energy.", "The lowest plasmon is taken as the first energy at which ε₁ rises through zero with an ε₂ under 2, or under 5 if that zero is sharp. The strongest peak of energy loss can lie far higher. Over 8 eV ε₁ often grazes zero, so the plasmon can be many eV wide, and another zero could have counted. Its energy hasn't been tested against measurement."], "values": {"unscreened_plasma_energy_of_free_electrons_eV": 4.94, "least_unscreened_plasma_energy_over_polarisations_eV": 3.63, "polarisation_of_plasmon_and_onset": "across c", "lowest_plasmon_eV": 15.23, "interband_onset_eV": null, "reflectance_percent": {"450 nm": 61, "550 nm": 62, "633 nm": 59, "650 nm": 59}, "permittivity_at_633_nm": {"ε1": 12, "ε2": 37}, "interband_ε2": {"0.5 eV": 27, "0.75 eV": 19, "1 eV": 26, "1.25 eV": 27, "1.5 eV": 27, "2 eV": 36, "3 eV": 26, "5 eV": 13}, "colour_CIELAB": {"L*": 83, "a*": -2, "b*": 0, "C*": 2}, "sunlight_absorbed_by_an_opaque_piece_percent": 40, "daylight_through_a_10_nm_film_percent": 11, "width_of_hyperbolic_range_eV": 0.0, "absorption_of_a_small_sphere_in_water_um2_per_um3": {"400 to 700 nm": 8.0, "700 to 1350 nm": 3.8}, "mean_interband_ε2_from_800_to_2500_nm": 24}, "structure": {"cell": {"a": 3.951, "c": 17.463}, "sites": [["Zr", "4e", 0, 0, 0.1184], ["Ga", "4c", 0, 0.5, 0], ["Ga", "4d", 0, 0.5, 0.25], ["Ga", "4e", 0, 0, 0.3767]], "relaxed_in": "r²SCAN", "starting_structure": "a calculated one from the Materials Project"}, "ground_state": {"method": "r²SCAN", "program": "dft", "energy_above_hull_meV_per_atom": 0, "magnetic_order": "none"}, "notes_on_the_results": {"notes": ["The free electrons' plasma energy is 4.94 eV (5.5 across c and 3.6 along c). The plasmon is given for light polarised across c, where the crystal conducts best. That polarisation's ε₁ first rises through zero at 0.95 eV, but with an ε₂ of 18 that is too damped to count as a plasmon. The lowest zero that is sharp, or has little loss, is the plasmon at 15.23 eV.", "Up to 8 eV, the mean ε₂ of the transitions between bands has a local peak of 37 at 2.1 eV. For light polarised across c, the ε₂ of the transitions between bands is already over 1 at 0.3 eV, the lowest energy that is looked at, so no onset is given. A clear window, in which it stays under 1 just above the plasmon, is looked for only where the plasmon lies under 5 eV.", "At 633 nm, depending on the polarisation, it reflects 58% across c and 62% along c, a contrast of 4 points.", "The absorption of a small sphere of it in water has no strong, clear peak between 0.5 and 5 eV, but rises to 41 μm² per μm³ by 5 eV. The sphere's plasmon needs ε₁ near −3.5 and a small ε₂.", "From 0.44 eV to 0.95 eV, ε₁ is negative for one polarisation and positive for another, and that is the widest of several such stretches. But to count as hyperbolic it has to be larger in size than ε₂ in both, and no such range is 0.05 eV wide. Within that stretch it comes nearest at 0.78 eV, where ε is −20 + 18i across c and 30 + 37i along c."]}, "run_times": {"this_property": ["r²SCAN single point with independent-particle optics (8 atoms, 512 k-points, 51 empty bands): 7.3 min on 4 vCPUs (AMD EPYC)."]}}